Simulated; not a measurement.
{"formula": "YCrF6", "space_group": "C2/m", "property": "relaxed structure and formation energy", "method": {"name": "r²SCAN+U+rVV10 (U = 1 eV on Cr)", "program": "dft", "known_error": "On oxides and halides with a U in our tests, it missed measured formation enthalpies by 0.03 eV per atom and volumes by 2% on average; but in 131 F-rich crystals, r²SCAN+rVV10, mostly without a U, made every volume smaller than the measured one, by 6% on average. Its competing phases and elements may have used any of our builds. Put on one zero, their energies agreed within 0.13 meV per atom in nine of ten, but about one magnetic run in fifty ended in another state."}, "notes": ["A learned potential took the relaxation's first steps, and DFT finished it. No distortion of lower symmetry was looked for, except any that an order of spins or orbitals brings, so the crystal may be unstable against one.", "The hull is built from a list of measured and predicted phases of these elements, in the same method. Most of those were relaxed by a learned potential and then loosely by DFT, which in a few left the potential's cell as it was.", "The energies of the metals with a U, and of O₂, F₂ and Cl₂, each have a shift that is fitted to measured formation enthalpies.", "In our tests on fluorides of Cr and Co, the method favoured the metal's higher valence by about 0.2 eV per metal atom, which bears on the energy above the hull.", "A label such as F1 counts that element's sites, in the structure's order.", "In our tests on five chlorides and bromides, the gap in r²SCAN with a U was up to 1.5 eV too narrow. We have tested no fluoride, whose gap may be several eV too narrow.", "r²SCAN+U+rVV10 can choose the wrong magnetic order, or give one to a crystal that really has none."], "caution": "Some of these results are doubtful; see the notes after them.", "values": {"formation_energy_eV_per_atom": -3.666, "energy_above_hull_meV_per_atom": 117, "band_gap_eV": 4.02, "gap_is_direct": false, "least_direct_gap_eV": 4.04, "density_g_per_cm3": 4.16, "volume_Å3_per_atom": 12.71, "magnetic_order": "ferromagnetic", "kind_of_order_is_decided_in_this_method": false, "net_moment_μB_per_formula_unit": 3.0, "dimensions_of_bonding": 2, "is_polar": false, "nearest_neighbours_Å": {"Cr–F": 1.89, "Y–F": 2.15}, "neighbours": {"Y": "6 F (2 at 2.15 and 4 at 2.24 Å) [YF₆ octahedron, angles 68 to 112°]", "Cr": "6 F (2 at 1.89 and 4 at 1.92 Å) [CrF₆ octahedron, angles 81 to 99°]", "F1": "1 Cr at 1.89 Å and 1 Y at 2.15 Å", "F2": "1 Cr at 1.92 Å and 1 Y at 2.24 Å"}, "shortest_distances_of_other_pairs_Å": {"Y–Cr": 3.27}, "lowest_mixture_of_other_formulas": [{"formula": "CrF3", "space_group": "R-3c", "share_of_atoms": 0.5, "formation_energy_eV_per_atom": -3.045, "structure_is_from": "the Materials Project"}, {"formula": "YF3", "space_group": "Pnma", "share_of_atoms": 0.5, "formation_energy_eV_per_atom": -4.521, "structure_is_from": "the Materials Project"}], "energy_above_that_mixture_meV_per_atom": 117}, "structure": {"cell": {"a": 5.296, "b": 7.788, "c": 5.03, "beta": 101.4}, "sites": [["Y", "2a", 0, 0, 0], ["Cr", "2d", 0, 0.5, 0.5], ["F", "4i", 0.2262, 0, 0.6901], ["F", "8j", 0.1884, 0.3395, 0.755]], "relaxed_in": "r²SCAN+U+rVV10 (U = 1 eV on Cr)", "before_relaxation": {"source": "a calculated one from the Alexandria database", "space_group": "C2/m", "cell": {"a": 5.352, "b": 8.541, "c": 5.207, "beta": 102.17}, "sites": [["Y", "2a", 0, 0, 0], ["Cr", "2d", 0, 0.5, 0.5], ["F", "4i", 0.2451, 0, 0.715], ["F", "8j", 0.2079, 0.3505, 0.7412]]}}, "notes_on_the_results": {"notes": ["Another state ties with parallel spins, which are shown by convention.", "The lowest orders that were compared lie within 1 meV per magnetic atom of each other, so in this method the crystal would order only below about 10 K, if at all, unless other pairs of spins couple more strongly.", "In a separate calculation of its elastic constants at 0 K, a strain lowered the structure's energy, so it came out mechanically unstable. These values are for it undistorted.", "Through its 6 F, Y shares edges with 2 Cr, and corners with 2 Cr. Through its 6 F, Cr shares edges with 2 Y, and corners with 2 Y.", "The strongest bonds, judged by their lengths, form layers, and the shortest contact between those is F–F at 2.68 Å. The longer bonds between the layers, of which the shortest is Y–F at 3.16 Å, would make it count as three-dimensional if all were about 0.1 Å shorter, so calling it layered says little about how firmly the layers hold.", "The formation energy is relative to hcp Y (ferromagnetic in r²SCAN+rVV10, unlike the real metal; the moments lower that metal by about 40 meV per Y atom), Cr's fitted energy and F₂'s fitted energy.", "Another structure of this formula, one from OQMD in space group Fm-3m, lies 33 meV per atom below the crystal. That structure has a formation energy of −3.699 eV per atom and 16.9 Å³ per atom, and is listed with 8 atoms in its primitive cell. On its own mesh of k-points, that structure's gap is 4.0 eV in r²SCAN+U+rVV10 (a full calculation may find another magnetic order, and a gap that differs by about 1 eV).", "The magnetic order is undecided, since the lowest states are too close to rank with confidence.", "The gap depends on the order: in r²SCAN+U+rVV10 and on the same k-points, another state, with opposed spins and no net moment, has a gap that is 0.19 eV wider.", "Occupations of the d shells' natural orbitals, out of 1 for each spin, with U = 1 eV on Cr: Cr, majority 0.98, 0.97 × 2, 0.24 × 2 and minority 0.20 × 2, 0.09, 0.08 × 2.", "The band gap is indirect, from the zone-boundary point k = (0.5, 0.5, −0.5) to Γ. Both edges of the gap belong to the majority spin. The least direct gap within one spin lies at the zone-boundary point k = (0.5, 0.5, −0.5). Here k is in the reciprocal axes of the conventional cell."]}, "run_times": {"relaxation_and_ground_state": ["The learned potential PET-OMat, first guess at the structure, which DFT may not use (8 atoms): 8 s on 4 vCPUs (Intel Xeon).", "r²SCAN+U+rVV10 single point, 9 runs: from 6 s (8 atoms, 96 k-points, light settings) to 44 s (16 atoms, 48 k-points, spin-polarised, light settings) on 4 vCPUs, summing to 2.0 min.", "r²SCAN+U+rVV10 single point, 8 runs (spin-polarised, light settings): from 7 s (16 atoms, 64 k-points) to 13 s (16 atoms, 120 k-points) on 16 vCPUs, summing to 73 s.", "r²SCAN+U+rVV10 relaxation, 4 runs (spin-polarised): from 8 s (8 atoms, 96 k-points, 2 steps) to 20 s (16 atoms, 196 k-points, 2 steps) on 16 vCPUs (AMD EPYC), summing to 51 s.", "r²SCAN+U+rVV10 single point with band energies, 2 runs (8 atoms, 392 k-points, spin-polarised): 8 s (bands at 28 k-points) and 10 s (bands at 152 k-points) on 16 vCPUs (AMD EPYC).", "Together these used 46 vCPU-minutes."]}}